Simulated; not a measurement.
{"formula": "Nb2FePtSn2", "space_group": "I-42d", "property": "dielectric response", "method": {"name": "r²SCAN perturbation theory, at 0 K", "program": "dft"}, "notes": ["In our tests on crystals that have gaps under 1.5 eV and no Pb or Bi, the electronic permittivity was up to 40% off.", "The indices and the reflectance, at normal incidence, hold well below the gap and above the vibrations, and the polarisability is by Clausius and Mossotti's relation. A single permittivity is a mean over directions, and the single index and the reflectance follow from the mean electronic permittivity. The principal indices are listed lowest first, and the birefringence is their spread.", "Tensors have x along a and y in the plane of a and b, and a Born tensor is that of the atom at its site's listed position, with a row for each direction of the field.", "The listed frequencies are harmonic, at Γ and transverse, with each degenerate set given once. Stability away from Γ wasn't calculated.", "The static permittivity is for a cell that keeps its shape, so it leaves out any part from a piezoelectric strain.", "The values leave out spin–orbit coupling.", "The remaining notes are on the crystal's structure and ground state.", "In an intermetallic compound, boride, carbide or silicide of a transition metal, the gap in r²SCAN can be too wide as well as too narrow."], "caution": "Some of these results are doubtful; see the notes after them.", "values": {"static_permittivity": 37.8, "electronic_permittivity": 22.5, "ionic_permittivity": 15.3, "refractive_index": 4.74, "principal_refractive_indices": [4.718, 4.756, 4.756], "birefringence": 0.038, "reflectance_below_the_gap": 0.425, "electronic_polarisability_Å3_per_formula_unit": 23.8, "static_permittivity_tensor": [[37.0, 0, 0], [0, 37.0, 0], [0, 0, 39.4]], "electronic_permittivity_tensor": [[22.6, 0, 0], [0, 22.6, 0], [0, 0, 22.3]], "born_charges_e": [{"site": "Nb", "mean": 4.48, "tensor": [[4.36, 0, 0], [0, 4.58, 1.28], [0, 1.0, 4.5]]}, {"site": "Fe", "mean": -7.53, "tensor": [[-7.52, 0.35, 0], [-0.35, -7.52, 0], [0, 0, -7.56]]}, {"site": "Pt", "mean": -5.0, "tensor": [[-4.96, -0.22, 0], [0.22, -4.96, 0], [0, 0, -5.09]]}, {"site": "Sn", "mean": 1.79, "tensor": [[1.81, 0, 0], [0, 1.73, 0], [0, 0.12, 1.83]]}], "infrared_active_frequencies_cm-1": [97, 98, 129, 149, 153, 172, 190, 194, 201, 230, 231, 239, 249, 269], "permittivity_that_each_adds": [0.18, 0.69, 0.44, 1.39, 0.06, 3.83, 0.12, 0.21, 0.0, 0.02, 0.14, 3.42, 0.87, 3.94], "other_optical_frequencies_cm-1": [102, 106, 121, 122, 149, 226, 235, 247, 248, 273], "highest_polar_longitudinal_frequency_cm-1": 312}, "structure": {"cell": {"a": 6.118, "c": 12.12}, "sites": [["Nb", "8d", 0.2327, 0.25, 0.125], ["Fe", "4a", 0, 0, 0], ["Pt", "4b", 0, 0, 0.5], ["Sn", "8d", 0.7611, 0.25, 0.125]], "relaxed_in": "r²SCAN", "starting_structure": "a calculated one from the Open Quantum Materials Database"}, "ground_state": {"method": "r²SCAN", "program": "dft", "energy_above_hull_meV_per_atom": 0, "magnetic_order": "none"}, "notes_on_the_results": {"notes": ["The k-mesh may be coarse for the vibrations. It wasn't refined further, since a small error in their forces would change the static permittivity by under 4%.", "The least direct gap is only 0.82 eV in r²SCAN, whose gaps are usually too narrow, so the electronic permittivity and the figures that grow with it may be too large. In our tests r²SCAN's ε∞ was 7% above measurement in GaAs, but 29% in Cu₂O, whose band edge has d states.", "Of the 15.3 that the ions add to the mean permittivity, 3.94 comes from the vibration at 269 cm⁻¹ (kinetic energy 83% Fe), 3.83 from that at 172 cm⁻¹ (75% Nb and 16% Sn) and 3.42 from that at 239 cm⁻¹ (74% Fe and 14% Nb). The lowest vibration that adds 0.1 or more is at 97 cm⁻¹ (45% Sn, 35% Pt and 14% Nb), and adds 0.18. The polar vibrations' mean frequency, weighted by what each adds and taken over inverse squares, is 184 cm⁻¹.", "The lowest optical vibration's kinetic energy is 45% Sn, 35% Pt and 14% Nb, and the highest one's 91% Fe."], "on_the_method": {"known_error": "In our tests against measurements, in r²SCAN, electronic permittivities over 5, in transition metals' compounds, were typically 16% too high (12 crystals), and static ones from 20 to 40 were 16% off (20, mostly measured at room temperature)."}}, "run_times": {"this_property": ["r²SCAN DFPT Γ-point phonons, permittivity and Born charges with their ground state (12 atoms, 5×5×5 k-mesh, 7×7×7 k-mesh for the density and further k-points of its own for the field's response): 67 s on 16 vCPUs (AMD EPYC)."]}}